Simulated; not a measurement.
{"material": "Two layers of α-In₂Se₃-type In₂S₃ (fourfold side down), antiparallel", "series": ["One layer on α-In₂Se₃-type In₂S₃ (fourfold side down), antiparallel, on a common lattice: the upper layer changes", "α-In₂Se₃-type In₂S₃ (fourfold side down) on one layer, antiparallel, on a common lattice: the lower layer changes"], "method": "Plane-wave PAW DFT in VASP, with static nuclei and a dipole correction, for a free-standing stack. It's relaxed in r²SCAN+rVV10 at 380 eV and 12×12 k-points, and again in each of rev-vdW-DF2, optB86b-vdW and LDA, on that method's own lattice. The lattice is the lone layer's. HSE06-D3(BJ) gives single points on the r²SCAN+rVV10 structures, at 350 eV and 6×6 k-points. Levels are generalised Kohn–Sham ones, on the mesh and the lines of symmetry, or for HSE06 on its mesh and at the main method's edges and valleys. Spin–orbit coupling is left out unless it's named, and starts with spin were tried in r²SCAN+rVV10. Each layer's type of structure is assumed, and it may never have been made in that form. The whole upper layer is shifted along the cell's long diagonal, and at each shift only its mean place in the plane is held. Each stacking keeps its symmetry, which in the hollows is threefold. Barriers and stresses are read from a Fourier series through those energies and slopes. Real bilayers switch by moving their walls, so the barrier gives no coercive field. Where a gap is closed, or so small that the smearing lets charge cross it, those k-points are too few. So unless a doubt says otherwise, the levels there, and any step and moved electrons, are from single points with 30×30 k-points and a smearing of 0.01 eV. Two hollows whose steps are subtracted share those settings. A stacking's energy is also from those points if both it and the first hollow have one. The structures, modes, binding energies, sliding curves and barriers keep the usual settings. The FFT grids are set by hand, so that compared runs share them, and VASP warns wherever one is under its accurate size.", "definitions": "In the eclipsed stacking the facing anions lie over each other, and the hollow ones are a third and two thirds of the cell's long diagonal from it. A stacking's letters are its planes' sites from the bottom, with capitals for the anions and a space between layers. Two layers are parallel if the sites run the same way from the first plane of each to its second. The binding energy is against the layers alone on the same lattice, per area of one interface, and a spacing is between the facing planes of atoms. The potential's step is the electrostatic potential in the vacuum above less that below, and so is positive where the dipole points up. An electron's vacuum level is that much higher below than above. The polarisation is the dipole per area, which is ε₀ times the step. The moved electrons are those that cross the middle of a gap as the layers are put together.", "known_errors": ["Against measurements, r²SCAN+rVV10's mean absolute error, as a share of their mean, is 16% for the steps of BN's and four dichalcogenides' parallel stacks of 2 to 6 layers (chiefly Wang et al., arXiv:2108.07659, and Cao et al., arXiv:2407.20303; 14 values, mostly too low; 18% in changes between like cases, with 13 of 16 the right way; mark met); 2.8% for a BN bilayer's steps up to 1.7 GPa (arXiv:2609.30491; 5 values, mostly too high; 13% in changes between like cases, with 10 of 10 the right way; mark met); 6% for the splittings at K between the layers of WSe₂ (2 values; 36% in changes between like cases, with 1 of 1 the right way; mark met); 7% for bilayers' shear modes (10 values, mostly too low; 29% in changes between like cases, with 4 of 4 the right way; mark met); 6% for their breathing modes (7 values, mostly too low; 48% in changes between like cases, with 5 of 5 the right way; mark met); 51% for a shear wall's width in WS₂ (Weston et al., arXiv:1911.12664, who don't define it; 1 value, too high; mark missed); 0.3% for hexagonal layers' lattice constants, against their bulk crystals' (11 values, mostly too high; 2.2% in changes between like cases, with 53 of 53 the right way; mark met); 1.6% for the distances between layers' middles, against their bulk crystals' (13 values, mostly too high; 3.4% in changes between like cases, with 67 of 67 the right way; mark met). The marks are our own, and were set beforehand.", "Barriers and binding energies weren't checked against measurements. In an early sample of these bilayers, the bridge's energy differs from the RPA's by 6% (40 cases, and 30% at worst) in r²SCAN+rVV10, and by 77% (40 cases, mostly above, and 124% at worst) in HSE06-D3(BJ). Neither the RPA nor HSE06-D3(BJ) has its own spacings, on which that energy depends steeply.", "The LDA has no long-range dispersion. Its binding energies in an early sample of bilayers differ from r²SCAN+rVV10's by 34% (144 cases, mostly below, and 50% at worst).", "In an early sample, Quantum ESPRESSO differs from VASP by 7% (47 cases, mostly below, and at worst −9.9 against +1.9 mV) in the step, and 11% (56 cases, mostly below, and 18% at worst) in the bridge's energy. Each such percentage is the sum of the differences' sizes over the sum of the values'. A later case can differ by more than the sample's worst.", "A Janus layer's own step differs between the codes through Quantum ESPRESSO's potentials, which were made for PBE. In one MoSSe layer its step is 11% under VASP's with PseudoDojo's and 5% over with SG15's, while harder potentials move VASP's by under 2%.", "Band edges and gaps weren't checked against measurements. These methods' gaps, HSE06's included, are usually under a free layer's quasiparticle gap.", "Sliding needn't be the easiest way out of a hollow, since a layer of this type can also change into its β form. "], "doubts": ["Some of these results are doubtful; see the notes after them."], "layers_from_the_bottom": [{"layer": "α-In₂Se₃-type In₂S₃ (fourfold side down)", "structure": "of α-In₂Se₃'s type", "r²SCAN+rVV10": {"own_lattice_constant_A": 3.868, "strain_percent": 0.0, "size_of_its_own_step_V": 1.64}}], "symmetry": "The two hollow stackings aren't related by symmetry, so they can differ in energy, and their dipoles needn't be opposite.", "lattice_constant_A": {"r²SCAN+rVV10": 3.868}, "sliding_between_the_hollows": {"change_in_the_step_from_the_first_to_the_second_mV": {"r²SCAN+rVV10": 26.9, "HSE06-D3(BJ)": 43.7}, "methods_agree_on_that_change's_sign": "too small to tell in some", "methods_agree_on_the_lower_hollow": "too small to tell in some", "barrier_from_the_lower_hollow_meV_per_cell": {"r²SCAN+rVV10": 21.12}, "barrier_from_the_lower_hollow_meV_per_A2": {"r²SCAN+rVV10": 1.63}, "barrier_from_the_higher_hollow_meV_per_cell": {"r²SCAN+rVV10": 20.33}, "largest_shear_stress_out_of_the_lower_hollow_MPa": {"r²SCAN+rVV10": 351.0}}, "r²SCAN+rVV10_along_the_long_diagonal": {"energy_meV_per_cell": [91.65, 0.0, 10.26, 21.07, 11.82, 0.79, 54.03], "spacing_A": [3.787, 3.008, 3.06, 3.151, 3.068, 3.004, 3.332], "potential's_step_mV": [-3245.9, -3250.2, -3238.6, -3239.0, -3219.7, -3223.3, -3192.3]}, "r²SCAN+rVV10_structure_in_the_first_hollow": {"cell_A": [[3.3495, -1.9338, 0.0], [3.3495, 1.9338, 0.0], [0.0, 0.0, 30.0]], "fractional_positions": {"S": "0.0000 0.0000 0.2379; 0.3333 0.3333 0.3556; 0.0000 0.0000 0.4499; 0.3333 0.3333 0.5502; 0.0000 0.0000 0.6677; 0.3333 0.3333 0.7621", "In": "0.3333 0.3333 0.2761; 0.6667 0.6667 0.4098; 0.0000 0.0000 0.5882; 0.6667 0.6667 0.7220"}}, "notes_on_the_results": {"doubts": ["In r²SCAN+rVV10, rev-vdW-DF2, rev-vdW-DF2 with spin–orbit coupling, optB86b-vdW and LDA the gap in the first hollow is under 0.15 eV, or closed (bands that overlap can show as a negative gap, or as a small positive one). So small a gap is rough, since the k-mesh and the smearing can move it by a few hundredths of an eV or more.", "In r²SCAN+rVV10, rev-vdW-DF2, rev-vdW-DF2 with spin–orbit coupling, optB86b-vdW and LDA the gap in the second hollow is under 0.15 eV, or closed (bands that overlap can show as a negative gap, or as a small positive one). So small a gap is rough, since the k-mesh and the smearing can move it by a few hundredths of an eV or more.", "A layer's own planes slip into another stacking at these shifts from the eclipsed one, with these energies a cell over the first hollow: in r²SCAN+rVV10 at 1.1 Å (−30 meV); in rev-vdW-DF2 at 1.1 Å (−35 meV); in optB86b-vdW at 1.1 Å (−50 meV). Holding its mean place shears it, which can set that off. Those points are left out below, and where one lies between the hollows no barrier, stress or wall is given. In the hollows the layers may keep their form only by symmetry."]}, "run_times": ["r²SCAN+rVV10 relaxation in VASP, 3 runs (5 atoms): 184 to 215 s each on 8 vCPUs (AMD EPYC).", "r²SCAN+rVV10 relaxation in VASP, 12 runs (10 atoms): 567 to 2,219 s each on 16 vCPUs (AMD EPYC).", "r²SCAN+rVV10 single points in VASP, 5 runs (10 atoms): 297 to 1,321 s each on 32 vCPUs (AMD EPYC, Intel Xeon).", "r²SCAN+rVV10 single point and bands in VASP, 2 runs (10 atoms): 347 to 584 s each on 16 vCPUs (AMD EPYC).", "r²SCAN+rVV10 single point and bands in VASP, 2 runs (10 atoms): 382 to 526 s each on 32 vCPUs (AMD EPYC, Intel Xeon).", "r²SCAN+rVV10 single points in VASP, 2 runs (10 atoms): 834 to 908 s each on 16 vCPUs (AMD EPYC).", "rev-vdW-DF2 relaxation in VASP, 5 runs (5 to 10 atoms): 113 to 619 s each on 8 vCPUs (AMD EPYC).", "rev-vdW-DF2 single points in VASP (10 atoms): 233 s on 16 vCPUs (Intel Xeon).", "rev-vdW-DF2 relaxation in VASP, 7 runs (10 atoms): 265 to 1,934 s each on 16 vCPUs (AMD EPYC, Intel Xeon).", "rev-vdW-DF2 single point and bands in VASP, 2 runs (10 atoms): 148 to 178 s each on 16 vCPUs (AMD EPYC).", "rev-vdW-DF2 single point and bands with spin–orbit coupling in VASP, 4 runs (10 atoms): 848 to 1,664 s each on 32 vCPUs (Intel Xeon).", "rev-vdW-DF2 single point and bands in VASP, 2 runs (10 atoms): 189 to 287 s each on 32 vCPUs (Intel Xeon).", "rev-vdW-DF2 single points in VASP, 2 runs (10 atoms): 648 to 965 s each on 8 vCPUs (AMD EPYC, Intel Xeon).", "rev-vdW-DF2 single points in VASP (10 atoms): 479 s on 32 vCPUs (Intel Xeon).", "optB86b-vdW relaxation in VASP, 5 runs (5 to 10 atoms): 211 to 534 s each on 8 vCPUs (AMD EPYC).", "optB86b-vdW single points in VASP (10 atoms): 251 s on 16 vCPUs (AMD EPYC).", "optB86b-vdW relaxation in VASP, 6 runs (10 atoms): 394 to 1,896 s each on 16 vCPUs (AMD EPYC).", "optB86b-vdW single point and bands in VASP, 2 runs (10 atoms): 145 to 187 s each on 16 vCPUs (AMD EPYC).", "optB86b-vdW single point and bands in VASP, 2 runs (10 atoms): 197 to 211 s each on 32 vCPUs (AMD EPYC, Intel Xeon).", "optB86b-vdW single points in VASP, 2 runs (10 atoms): 569 to 607 s each on 8 vCPUs (Intel Xeon).", "optB86b-vdW single points in VASP (10 atoms): 242 s on 32 vCPUs (AMD EPYC).", "LDA relaxation in VASP, 5 runs (5 to 10 atoms): 53 to 303 s each on 8 vCPUs (AMD EPYC, Intel Xeon).", "LDA single points in VASP (10 atoms): 310 s on 16 vCPUs (AMD EPYC).", "LDA relaxation in VASP, 5 runs (10 atoms): 481 to 959 s each on 16 vCPUs (AMD EPYC).", "LDA single point and bands in VASP, 2 runs (10 atoms): 144 to 248 s each on 16 vCPUs (AMD EPYC).", "LDA single point and bands in VASP, 2 runs (10 atoms): 126 to 214 s each on 32 vCPUs (AMD EPYC, Intel Xeon).", "LDA single points in VASP, 2 runs (10 atoms): 676 to 756 s each on 8 vCPUs (AMD EPYC).", "LDA single points in VASP (10 atoms): 302 s on 32 vCPUs (AMD EPYC).", "HSE06-D3(BJ) single point in VASP, 4 runs (10 atoms): 1,411 to 14,546 s each on 32 vCPUs (AMD EPYC, Intel Xeon).", "r²SCAN+rVV10 single points with spin in VASP, 2 runs (10 atoms): 579 to 950 s each on 16 vCPUs (AMD EPYC).", "r²SCAN+rVV10 single points of the layers, together and alone, in VASP, 2 runs (10 atoms): 678 to 749 s each on 32 vCPUs (Intel Xeon).", "r²SCAN+rVV10 relaxation in VASP (10 atoms): 1,697 s on 32 vCPUs (AMD EPYC)."]}